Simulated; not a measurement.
{"formula": "Y3RhAu2Zn3", "space_group": "P-62m", "property": "electric field gradients and quadrupole couplings", "method": {"name": "r²SCAN", "program": "dft", "known_error": "These runs use's own PAW data, which differ from the ground state's."}, "notes": ["The gradients are for atoms at rest. Vzz is the tensor's principal value of largest size. A coupling is the size of eQVzz/h, for the isotope's tabulated quadrupole moment Q (Stone, IAEA, INDC(NDS)-0833, 2021).", "Spin–orbit coupling is left out, which can move the gradients at and beside Au. In our tests it moved some heavy elements' by next to nothing, and Bi's in Bi₂Se₃ by over half."], "caution": "Some of these results are doubtful; see the notes after them.", "values": {"sites": {"Y": {"Vzz_1e21_V_per_m2": -1.81, "asymmetry": 0.37}, "Rh": {"Vzz_1e21_V_per_m2": -1.49, "asymmetry": 0.0}, "Au": {"Vzz_1e21_V_per_m2": 10.9, "asymmetry": 0.0, "Vzz_axis": "along c", "isotope": "197Au", "quadrupole_coupling_size_MHz": 145, "highest_NQR_line_MHz": 72.3}, "Zn": {"Vzz_1e21_V_per_m2": 2.96, "asymmetry": 0.05, "isotope": "67Zn", "quadrupole_coupling_size_MHz": 8.72, "highest_NQR_line_MHz": 2.61}}}, "structure": {"cell": {"a": 7.22, "c": 4.009}, "sites": [["Y", "3f", 0.3968, 0, 0], ["Rh", "1a", 0, 0, 0], ["Au", "2d", "1/3", "2/3", 0.5], ["Zn", "3g", 0.7661, 0, 0.5]], "relaxed_in": "r²SCAN", "starting_structure": "a calculated one from the Open Quantum Materials Database"}, "ground_state": {"method": "r²SCAN", "program": "dft", "energy_above_hull_meV_per_atom": 21, "magnetic_order": "none"}, "notes_on_the_results": {"notes": ["By Löwdin's projections in the DFT code, Au's d orbitals hold 9.60 electrons, and dxy + dx²−y² − (dxz + dyz)/2 − dz² is +0.03, with z along the axis of Vzz. These counts move charge from anions to cations, so they compare only between sites with like neighbours, and to about 0.03 electron. A positive imbalance makes Vzz more positive, but uneven p orbitals, which aren't counted, often outweigh it.", "The gradient at Au is less sure than the known error says. Those of linear gold(I) were 11 to 38% too small, and those of square-planar gold(III) up to 1.9 mm/s off, most of all where the measured one is near zero.", "At Y, Rh and Zn, a coarser mesh of k-points may change the gradient by up to a quarter, or by 0.04 × 10²¹ V/m² where it is small."]}, "run_times": {"this_property": ["r²SCAN single point with electric field gradients (9 atoms, 2,880 k-points): 2.5 min on 4 vCPUs (Intel Xeon).", "r²SCAN single point with electric field gradients on a coarser k-mesh as a check (9 atoms, 1,296 k-points): 54 s on 4 vCPUs (Intel Xeon).", "r²SCAN single point (9 atoms, 637 k-points): 31 s on 4 vCPUs (AMD EPYC).", "Together these used 16 vCPU-minutes."]}}